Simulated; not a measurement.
{"material": "amorphous TaYO₄ on GaSb", "family": "amorphous insulators on silicon, germanium and other cubic channels", "design": {"channel": "GaSb", "host": "Y", "guest": "Ta", "share": 0.5, "nitrogen": 0}, "what": "one cell of amorphous TaYO₄", "formula": "Ta16Y16O64", "method": "Quenched from the melt with the learned potential PET-MAD, which also gave the vibrations, and relaxed with its cell in r²SCAN (our DFT code). The gap with vibrations is from one snapshot, so its difference from the gap at rest is noisy. A gap is at Γ. It passes over one filled level for every 20 anions, and up to as many empty ones that are spread over fewer than ten atoms. The optical permittivity is from r²SCAN in VASP.", "check_against_measurements": {"summary": "This method failed its check, against internal photoemission from one group on 12 channels and photoemission from seven groups on silicon. Between channels, a change in the insulator's conduction edge over the channel's valence edge was 0.68 eV off (root mean square), where 0.5 was allowed and predicting no change gives 0.70. A change of insulator was 0.69 eV off for electrons, against 0.64, and 0.87 for holes, against 0.92. Without silica, both were about twice as far off as predicting no change. Against internal photoemission, the conduction edges of insulators other than silica lay 0.5 eV too low on silicon, on average, and 0.5 eV too high on germanium. Barriers for holes were 0.7 eV too high on average, and Al₂O₃'s and HfO₂'s on silicon 0.9 to 2.3 eV too high. Nine of the alloy channels weren't compared, SiGe among them. The channel's gap, which the barrier for electrons subtracts, is unchecked, as are the density, the permittivity and the bonds.", "properties": {}}, "caveats": ["By our own rule, a cell is partly crystallised if its cations' strongest Bragg peak is over half a perfect crystal's. Glassy ones have 0.15 to 0.4 of it, and some lie between.", "The hybrid's gaps of these glasses can miss those of real films by about 2 eV either way. Silica's is 9.9 eV against a measured 8.9 (Afanas'ev and Stesmans, 2000)."], "quench_ps": 14.4, "partly_crystallised": false, "density_g_cm3": 6.776, "optical_permittivity_zz": 3.999, "gap_ev": {"r2scan": 4.428, "hse06": 5.529, "dielectric_dependent_pbe0": 6.303, "dielectric_dependent_pbe0_with_vibrations": 6.068}, "cations": {"Ta": {"anions_around": 5.75, "median_bond_angstrom": 1.963}, "Y": {"anions_around": 7.188, "median_bond_angstrom": 2.342}}, "largest_force_left_ev_angstrom": 0.054, "structure_from_learned_potential": {"lattice_angstrom": [[10.966, 0.0, 0.0], [0.0, 10.966, 0.0], [0.0, 0.0, 10.966]], "sites_fractional": [["Ta", 0.4907, 0.7793, 0.9125], ["O", 0.6281, 0.9424, 0.6552], ["O", 0.7923, 0.2654, 0.7911], ["O", 0.942, 0.6122, 0.6654], ["Ta", 0.5908, 0.3386, 0.2471], ["Y", 0.2807, 0.5018, 0.9428], ["Y", 0.3051, 0.223, 0.1586], ["Y", 0.884, 0.4065, 0.6563], ["O", 0.5344, 0.5239, 0.2802], ["O", 0.9634, 0.4331, 0.1901], ["O", 0.1135, 0.9081, 0.9899], ["Y", 0.8295, 0.109, 0.1471], ["O", 0.4654, 0.0592, 0.4876], ["O", 0.6861, 0.1674, 0.985], ["O", 0.343, 0.28, 0.5609], ["Y", 0.5078, 0.7156, 0.2084], ["Y", 0.6763, 0.1748, 0.4803], ["O", 0.883, 0.9261, 0.2334], ["Ta", 0.331, 0.4778, 0.2876], ["O", 0.112, 0.1788, 0.4803], ["O", 0.6947, 0.9774, 0.4238], ["O", 0.7096, 0.2082, 0.2762], ["O", 0.8616, 0.2399, 0.5372], ["O", 0.5787, 0.2119, 0.6621], ["O", 0.4787, 0.5196, 0.6226], ["Ta", 0.8045, 0.8626, 0.3709], ["O", 0.7132, 0.7533, 0.2768], ["O", 0.8581, 0.4707, 0.9322], ["Y", 0.2688, 0.765, 0.4259], ["Ta", 0.9786, 0.5281, 0.0556], ["Ta", 0.0531, 0.253, 0.9061], ["O", 0.6096, 0.7169, 0.0399], ["O", 0.4378, 0.6094, 0.8693], ["O", 0.0933, 0.4134, 0.9496], ["Ta", 0.9822, 0.9275, 0.8756], ["Ta", 0.4202, 0.2275, 0.7292], ["O", 0.0579, 0.083, 0.8257], ["Ta", 0.0792, 0.7038, 0.7283], ["O", 0.3463, 0.3712, 0.7892], ["O", 0.1211, 0.8688, 0.7539], ["Ta", 0.5248, 0.8796, 0.5183], ["O", 0.3147, 0.5525, 0.4467], ["O", 0.7139, 0.5229, 0.6633], ["O", 0.2638, 0.1145, 0.3221], ["O", 0.3441, 0.4287, 0.1115], ["Y", 0.2639, 0.0117, 0.8795], ["Y", 0.7718, 0.7877, 0.6771], ["O", 0.8607, 0.9723, 0.9874], ["O", 0.3718, 0.0323, 0.0668], ["O", 0.4682, 0.1394, 0.8708], ["O", 0.6434, 0.9846, 0.1526], ["O", 0.6861, 0.3884, 0.1079], ["Y", 0.1893, 0.7764, 0.126], ["O", 0.1995, 0.197, 0.979], ["Y", 0.6833, 0.0777, 0.7918], ["Ta", 0.3028, 0.1174, 0.4929], ["O", 0.9318, 0.7629, 0.8362], ["O", 0.6028, 0.4075, 0.8654], ["O", 0.953, 0.9873, 0.4589], ["O", 0.6302, 0.3576, 0.4207], ["O", 0.508, 0.2161, 0.1365], ["O", 0.1921, 0.3779, 0.2922], ["O", 0.1346, 0.6128, 0.0372], ["O", 0.3946, 0.8052, 0.5842], ["O", 0.0392, 0.2964, 0.7367], ["Y", 0.7701, 0.8138, 0.0826], ["O", 0.3816, 0.869, 0.8248], ["Ta", 0.569, 0.5437, 0.7611], ["Ta", 0.5391, 0.0651, 0.0458], ["Ta", 0.0861, 0.0301, 0.3589], ["O", 0.0683, 0.4564, 0.5223], ["Ta", 0.7436, 0.3388, 0.9441], ["O", 0.152, 0.8884, 0.2862], ["O", 0.6239, 0.7109, 0.7898], ["O", 0.3129, 0.6537, 0.2417], ["Y", 0.0095, 0.3322, 0.3622], ["O", 0.4569, 0.8364, 0.3585], ["O", 0.0087, 0.1485, 0.255], ["Y", 0.6437, 0.5469, 0.4682], ["O", 0.8513, 0.5065, 0.443], ["O", 0.4214, 0.3235, 0.312], ["O", 0.2078, 0.971, 0.501], ["O", 0.3016, 0.1037, 0.6939], ["O", 0.9137, 0.2387, 0.0065], ["O", 0.3814, 0.7768, 0.0505], ["Ta", 0.9889, 0.6128, 0.4701], ["O", 0.5968, 0.9354, 0.9241], ["O", 0.0679, 0.6535, 0.3317], ["Y", 0.2625, 0.4615, 0.6104], ["O", 0.8827, 0.7614, 0.4931], ["O", 0.1285, 0.7039, 0.563], ["O", 0.191, 0.5859, 0.772], ["O", 0.8626, 0.9757, 0.733], ["O", 0.6437, 0.7469, 0.5171], ["Y", 0.9908, 0.1123, 0.6276], ["O", 0.9068, 0.6748, 0.0926]]}, "structure_after_r2scan": {"lattice_angstrom": [[10.552, 0.133, -0.183], [0.133, 10.802, -0.099], [-0.183, -0.099, 11.489]], "sites_fractional": [["Ta", 0.4907, 0.7668, 0.9292], ["O", 0.6195, 0.9291, 0.6588], ["O", 0.8419, 0.3024, 0.8175], ["O", 0.9427, 0.6166, 0.6587], ["Ta", 0.5979, 0.3284, 0.2584], ["Y", 0.2754, 0.4678, 0.9379], ["Y", 0.3003, 0.2227, 0.1508], ["Y", 0.8894, 0.394, 0.6454], ["O", 0.5405, 0.5161, 0.2785], ["O", 0.97, 0.4563, 0.182], ["O", 0.1295, 0.9027, 0.9708], ["Y", 0.8257, 0.1268, 0.1431], ["O", 0.4585, 0.0565, 0.4925], ["O", 0.6797, 0.1686, 0.9695], ["O", 0.3426, 0.2819, 0.5523], ["Y", 0.5178, 0.7154, 0.2137], ["Y", 0.6716, 0.1671, 0.4914], ["O", 0.8971, 0.9511, 0.2458], ["Ta", 0.3355, 0.4794, 0.2774], ["O", 0.1017, 0.185, 0.4646], ["O", 0.6848, 0.9667, 0.4328], ["O", 0.7174, 0.1961, 0.2968], ["O", 0.8526, 0.2098, 0.5738], ["O", 0.5812, 0.2048, 0.6673], ["O", 0.4604, 0.5337, 0.6505], ["Ta", 0.816, 0.875, 0.3761], ["O", 0.7284, 0.7672, 0.2742], ["O", 0.8196, 0.5107, 0.9735], ["Y", 0.2564, 0.7643, 0.4169], ["Ta", 0.9838, 0.5475, 0.054], ["Ta", 0.0347, 0.2707, 0.885], ["O", 0.6223, 0.7135, 0.0524], ["O", 0.4443, 0.5935, 0.8932], ["O", 0.0488, 0.4449, 0.915], ["Ta", 0.9782, 0.9265, 0.8754], ["Ta", 0.4085, 0.2176, 0.7131], ["O", 0.0505, 0.0889, 0.836], ["Ta", 0.0889, 0.7078, 0.7245], ["O", 0.345, 0.3648, 0.7743], ["O", 0.1117, 0.8828, 0.7334], ["Ta", 0.5172, 0.8729, 0.5208], ["O", 0.3521, 0.541, 0.4427], ["O", 0.7057, 0.51, 0.6656], ["O", 0.2564, 0.1136, 0.3097], ["O", 0.3528, 0.4242, 0.1137], ["Y", 0.2667, 0.0106, 0.8629], ["Y", 0.7665, 0.7678, 0.6775], ["O", 0.8667, 0.9749, 0.9912], ["O", 0.3622, 0.0491, 0.0464], ["O", 0.4559, 0.1249, 0.8503], ["O", 0.6482, 0.9932, 0.1428], ["O", 0.7063, 0.3578, 0.1267], ["Y", 0.1833, 0.7763, 0.115], ["O", 0.1979, 0.2521, 0.9658], ["Y", 0.6775, 0.0656, 0.7895], ["Ta", 0.2916, 0.1266, 0.472], ["O", 0.9489, 0.753, 0.8384], ["O", 0.6053, 0.3938, 0.8704], ["O", 0.9523, 0.9887, 0.4566], ["O", 0.6278, 0.3525, 0.4304], ["O", 0.5145, 0.2127, 0.137], ["O", 0.1917, 0.3851, 0.286], ["O", 0.1604, 0.5923, 0.0463], ["O", 0.3772, 0.8099, 0.5778], ["O", 0.0613, 0.2915, 0.7213], ["Y", 0.7794, 0.8237, 0.0929], ["O", 0.3707, 0.8443, 0.8338], ["Ta", 0.5736, 0.5367, 0.7763], ["Ta", 0.5399, 0.0703, 0.0326], ["Ta", 0.0704, 0.0302, 0.3398], ["O", 0.0719, 0.4496, 0.5201], ["Ta", 0.7534, 0.3499, 0.9624], ["O", 0.1496, 0.8894, 0.2722], ["O", 0.6304, 0.7015, 0.807], ["O", 0.3101, 0.6546, 0.2441], ["Y", 0.0074, 0.3487, 0.3486], ["O", 0.4552, 0.8271, 0.3638], ["O", 0.0073, 0.1659, 0.2458], ["Y", 0.5734, 0.5355, 0.4891], ["O", 0.8583, 0.4951, 0.433], ["O", 0.4228, 0.3111, 0.3076], ["O", 0.1983, 0.9747, 0.4801], ["O", 0.2736, 0.1047, 0.6769], ["O", 0.9164, 0.2511, 0.0149], ["O", 0.3896, 0.7849, 0.064], ["Ta", 0.982, 0.6111, 0.477], ["O", 0.5954, 0.9278, 0.9259], ["O", 0.0671, 0.6595, 0.3514], ["Y", 0.2615, 0.4736, 0.6072], ["O", 0.8762, 0.7658, 0.4978], ["O", 0.1466, 0.6811, 0.5685], ["O", 0.2011, 0.5901, 0.7809], ["O", 0.8579, 0.9641, 0.7395], ["O", 0.6306, 0.7271, 0.5276], ["Y", 0.0253, 0.0927, 0.6265], ["O", 0.9566, 0.7161, 0.0944]]}, "run_times": ["r²SCAN and HSE06 on the channel's crystal in our DFT code (8 atoms): 64 s on 16 vCPUs (AMD EPYC).", "melt, quench and vibrations of the glass with PET-MAD, 6 runs (96 atoms): 1,339 to 1,531 s each on 4 vCPUs (AMD EPYC).", "r²SCAN relaxation of the glass in our DFT code, 6 runs (96 atoms): 94 to 526 s each on 16 vCPUs (AMD EPYC, Intel Xeon).", "levels of the glass in our DFT code, once with HSE06 and twice with dielectric-dependent PBE0, 6 runs (96 atoms): 187 to 313 s each on 16 vCPUs (AMD EPYC, Intel Xeon).", "melt and quench of the insulator on the channel with PET-MAD, 10 runs (250 atoms): 611 to 1,445 s each on 16 vCPUs (AMD EPYC, Intel Xeon).", "r²SCAN relaxation of the stack in our DFT code, 10 runs (250 atoms): 317 to 1,042 s each on 16 vCPUs (AMD EPYC, Intel Xeon)."]}